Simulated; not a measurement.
{"formula": "Ca3B2N4", "space_group": "Pnnm", "property": "point defect", "of": {"defect": "C on N's site", "site": ["N", "4g", 0.0773, 0.7457, 0]}, "method": {"name": "HSE06 supercell at one k-point, with the atoms held where r²SCAN left them after a search in PBEsol, and corrected for its size", "program": "VASP 6.6.1, with our DFT code for the band gap and the permittivities, and pydefect 0.10.1 for the correction"}, "notes": ["Each charge's spin was chosen at a k-point that splits degenerate levels, and in PBEsol unless another came close there, so a higher one may be the true one. Only the nearest neighbours are listed, so longer bonds may be left out.", "The remaining notes are on the crystal's structure and ground state.", "The gap in r²SCAN is typically 20 to 30% too narrow, by our tests."], "caution": "Some of these results are doubtful; see the notes after them.", "values": {"host_band_gap_eV": 3.57, "stable_charges": [1, 0, -1], "transition_levels": [{"charges": "+1/0", "above_valence_band_eV": 0.53, "below_conduction_band_eV": 3.04}, {"charges": "0/-1", "above_valence_band_eV": 1.35, "below_conduction_band_eV": 2.22}]}, "structure": {"cell": {"a": 7.354, "b": 10.429, "c": 10.191}, "sites": [["Ca", "2a", 0, 0, 0], ["Ca", "2b", 0, 0, 0.5], ["Ca", "2c", 0, 0.5, 0], ["Ca", "4g", 0.2471, 0.2416, 0], ["Ca", "8h", 0.0096, 0.7394, 0.2536], ["B", "4g", 0.259, 0.7399, 0], ["B", "8h", 0.238, 0.0043, 0.2553], ["N", "4g", 0.0773, 0.7457, 0], ["N", "4g", 0.4392, 0.728, 0], ["N", "8h", 0.2067, 0.1031, 0.1762], ["N", "8h", 0.2337, 0.4082, 0.1602]], "relaxed_in": "r²SCAN", "starting_structure": "a calculated one from the Alexandria database"}, "ground_state": {"method": "r²SCAN", "program": "our DFT code", "energy_above_hull_meV_per_atom": 0, "magnetic_order": "none"}, "notes_on_the_results": {"notes": ["Charges from +1 to −1 were calculated, in a supercell of 108 atoms whose images lie 12.6 Å apart. There, at one mean-value k-point, away from Γ, VASP relaxed ten defect structures with PBEsol, and then, with r²SCAN, the best at each charge that the defect held. A relaxation stops, often at its first step in the second functional, once it is predicted to gain under 4 meV more in the first or 8 meV in the second, and that gain is counted. One that runs out of steps may have up to 50 meV left. The size correction (after Kumagai and Oba) uses a static permittivity of 13.5 to 14.4 by axis. Of three sites it is on the one that is lowest at a charge of −1, by 0.01 and 0.31 eV in PBEsol. Its other charges were started only there, and on another site its levels may differ. Of the four sites that N has, only three were calculated.", "VASP then ran HSE06 on three of the defect's structures and on the perfect cell, with the atoms held. Those are the states that were stable in r²SCAN or might become so, and the hybrid hasn't tested any other charge. The valence-band top is the perfect cell's highest level, moved by r²SCAN's step from its k-point to the true top, and the gap of 3.6 eV is HSE06's by our DFT code.", "As the Fermi level rises through the gap, the defect's charge goes from +1 to 0, then −1. (+1/0) lies 0.53 eV above the valence-band top and 3.04 eV below the conduction-band bottom. (0/−1) lies 1.35 eV above the valence-band top and 2.22 eV below the conduction-band bottom.", "Counting from the valence-band top, the study from r²SCAN's energies, in the same gap, has (+1/0) at 0.63 eV; (0/−1) at 1.40 eV.", "At a charge of −1, it has 1 B at 1.41 Å, where N had 1 B at 1.34 Å. At a charge of 0, with one unpaired electron and 79% of the atoms' spin on one C and one N, it has 1 B at 1.43 Å, where N had 1 B at 1.34 Å. At a charge of +1, with two unpaired electrons and 77% of the atoms' spin on one C and one N, it has 1 B at 1.44 Å, where N had 1 B at 1.34 Å.", "At a charge of +1, HSE06 leaves a force of 0.7 eV/Å, net of any in the perfect cell, on an atom, so that state might gain up to some tenths of an eV by relaxing.", "HSE06 often makes so wide a gap too narrow, by a few tenths of an eV or, in the widest, by over 2 eV, so levels may lie further from one edge or both than is given, and one just inside the true gap may be missed.", "Another form of this crystal is 3 meV per atom lower, so this one may be unstable to a distortion that this supercell can't hold."], "on_the_method": {"known_error": "Only two deep acceptors' levels were checked, which were 0.06 and 0.13 eV deeper than measured."}}, "run_times": {"this_property": ["Our DFT code, r²SCAN single point (54 atoms, 3×3×3 k-mesh): 15 s on 16 vCPUs (AMD EPYC).", "Our DFT code, HSE06 single point (54 atoms, 3×3×3 k-mesh): 4.8 min on 32 vCPUs (AMD EPYC).", "Our DFT code, r²SCAN single point with band energies (54 atoms, 36 k-points, bands at 4 k-points): 28 s on 16 vCPUs (AMD EPYC).", "Our DFT code, r²SCAN DFPT Γ-point phonons, permittivity and Born charges with their ground state (54 atoms, 24 k-points, further k-points of its own for the field's response): 4.8 min on 16 vCPUs (AMD EPYC).", "pydefect, finite-size charge corrections, 11 runs: 2 to 3 s each on 4 vCPUs, summing to 24 s.", "Its runs, timed or not, include those on the perfect crystal, and the semilocal search for the defect's structures."]}}